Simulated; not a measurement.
{"formula": "NiRhP", "space_group": "P4/nmm", "property": "dilute substitutional solute", "of": {"solute": "Se"}, "method": {"name": "r²SCAN supercell, relaxed in a fixed cell and corrected for its strain", "program": "dft", "known_error": "In pure non-magnetic metals, plain r²SCAN missed 22 measured heats of solution by 0.13 eV on average and up to 0.5, 32 changes of volume by 0.6 Å³ and up to 3.8, with transition metals' the worst, and 18 bindings with a vacancy by 0.07 eV and up to 0.2, and all three heats at saturation were 0.3 to 0.7 eV too high; no compound was checked."}, "notes": ["One atom of Se took the place of one of P or Rh or Ni in a supercell of 60 atoms that repeats every 9.7 Å, and the atoms were relaxed in the fixed cell. Each of three unlike sites was calculated."], "caution": "Some of these results are doubtful; see the notes after them.", "structure": {"origin_choice": 2, "cell": {"a": 3.491, "c": 5.833}, "sites": [["Ni", "2a", 0.75, 0.25, 0], ["Rh", "2c", 0.25, 0.25, 0.3682], ["P", "2c", 0.25, 0.25, 0.753]], "relaxed_in": "r²SCAN", "starting_structure": "a calculated one from the Materials Project"}, "values": {"replaces": "P", "heat_of_solution_from_its_element_eV": 0.51, "chemical_potential_of_the_replaced_atom_for_that_heat_from_its_element_eV": -1.65, "heat_of_solution_at_saturation_eV": 1.18, "change_of_volume_Å3_per_solute_atom": 5.4}, "ground_state": {"method": "r²SCAN", "program": "dft", "energy_above_hull_meV_per_atom": 0, "magnetic_order": "none"}, "notes_on_the_results": {"notes": ["Its heat of solution on P is 0.51 eV, counted from trigonal Se (space group P3_121). That is for the growth of the host that favours the solute most, with a chemical potential, counted from the element at 0 K, of −1.65 eV for P, in equilibrium with solid Rh₂P from the Materials Project and solid Ni₃P from the Materials Project. The heat would be 3.70 eV on Rh and 4.98 eV on Ni, in the growth that favours each. So those differences needn't be site preferences. The Se prefers the site of P to that of Rh by 3.80 eV where the host is grown poorest in P, the site of P to that of Rh by 2.13 eV where it is poorest in Rh, and the site of P to that of Rh by 2.28 eV where it is poorest in Ni. At saturation the heat on P is 1.18 eV, with chemical potentials, counted from the elements at 0 K, of −0.67 eV for Se and −1.65 eV for P, in equilibrium with solid Rh₂P from the Materials Project, solid Ni₃P from the Materials Project and solid Ni₃Se₂ from the Materials Project. The higher the heat at saturation, the less dissolves.", "With the Se on P, relaxing moves the nearest atoms: 5 Rh by 0.07 Å outwards; 4 Ni by 0.06 Å outwards. The Se stays on the site, and as nearest neighbours has 4 Ni at 2.32 Å and 5 Rh at 2.33 to 2.63 Å. By the cell's stress and the host's bulk modulus, each atom of Se would swell the crystal by 5.4 Å³, or 45% of a mean atom's volume. For the fixed cell's strain, 0.02 eV has been taken off its energy there. This state has no moments, and no run started with one on the solute.", "On Rh the Se would change the volume by +12.8 Å³, ends 0.60 Å off the site, and has 1 P at 2.11 Å. On Ni it would change the volume by +14.8 Å³, and has 4 P at 2.40 to 2.76 Å, 4 Ni at 2.46 to 2.54 Å and 2 Rh at 2.47 Å.", "No site between the atoms was calculated. Each cell was relaxed again after the Se had been pushed 0.3 Å off its place, so that no symmetry could hold it. That lowered the cell's energy by 0.10 eV for the lone Se on Ni, and the results above are for that form. A lower form may still have been missed. Zero-point motion and the entropy of vibrations are left out."]}, "run_times": {"this_property": ["Choice of a supercell: 3 s on 16 vCPUs (AMD EPYC).", "r²SCAN single point, 3 runs (6 atoms, 1,920 k-points): 15 to 18 s each on 4 vCPUs (AMD EPYC), summing to 49 s.", "r²SCAN single point, 8 runs (60 atoms): from 43 s (3×3×3 k-mesh, spin-polarised) to 4.8 min (192 k-points) on 16 vCPUs (AMD EPYC), summing to 14 min.", "r²SCAN relaxation in a fixed cell, 10 runs (60 atoms, 3×3×3 k-mesh): from 31 s (4 steps) to 1.8 min (7 steps) on 16 vCPUs (AMD EPYC), summing to 10 min.", "Together these used 6.7 vCPU-hours.", "Its runs, timed or not, include those on the perfect crystal, but not any shared ones behind its elements' energies and its competing phases."]}}